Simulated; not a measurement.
{"formula": "LaZnAsO", "space_group": "P4/nmm", "property": "point defect", "of": {"defect": "Li on Zn's site"}, "method": {"name": "DD-RSH-CAM supercell at one k-point, with the atoms held where r²SCAN left them after a search in PBEsol, and corrected for its size", "program": "VASP 6.6.1, with our DFT code for the band gap and the permittivities, and pydefect 0.10.1 for the correction", "known_error": "Four deep acceptors' levels were 0.4 to 1.2 eV deeper than measured."}, "notes": ["Charges from +1 to −1 were calculated, in a supercell of 64 atoms whose images lie 11.6 Å apart. There, at one mean-value k-point, away from Γ, VASP relaxed seven defect structures with PBEsol, and then, with r²SCAN, the best at each charge that the defect held. A relaxation stops, often at its first step in the second functional, once it is predicted to gain under 4 meV more in the first or 8 meV in the second, and that gain is counted. One that runs out of steps may have up to 50 meV left. The size correction (after Kumagai and Oba) uses a static permittivity of 20 to 26 by axis.", "Only the nearest neighbours are listed, so longer bonds may be left out."], "caution": "Some of these results are doubtful; see the notes after them.", "values": {"host_band_gap_eV": 1.57, "stable_charges": [0, -1], "transition_levels": [{"charges": "0/-1", "above_valence_band_eV": 0.01, "below_conduction_band_eV": 1.55, "kind": "shallow acceptor"}]}, "structure": {"origin_choice": 2, "cell": {"a": 4.09, "c": 9.109}, "sites": [["La", "2c", 0.25, 0.25, 0.3662], ["Zn", "2a", 0.75, 0.25, 0], ["As", "2c", 0.25, 0.25, 0.8314], ["O", "2b", 0.75, 0.25, 0.5]], "relaxed_in": "r²SCAN", "starting_structure": "a calculated one from the Materials Project"}, "ground_state": {"method": "r²SCAN", "program": "our DFT code", "energy_above_hull_meV_per_atom": 0, "magnetic_order": "none"}, "notes_on_the_results": {"notes": ["VASP then ran DD-RSH-CAM on two of the defect's structures and on the perfect cell, with the atoms held. Those are the states that were stable in r²SCAN or might become so, and the hybrid hasn't tested any other charge. The valence-band top is the perfect cell's highest level, moved by r²SCAN's step from its k-point to the true top, and the gap of 1.6 eV is DD-RSH-CAM's by our DFT code. DD-RSH-CAM's share of exact exchange falls from 100% at short range to 11% at long range, which is the inverse of the crystal's electronic permittivity, and is half way between at 0.4 Å.", "As the Fermi level rises through the gap, the defect's charge goes from 0 to −1. (0/−1) is shallow: no deeper state of its hole was found, and a hydrogen-like model with a calculated band mass of 0.64 free-electron masses binds it by roughly 0.015 eV. No positive state was found to be stable in the gap.", "Counting from the valence-band top, the study from r²SCAN's energies, in HSE06's gap of 1.3 eV, has (0/−1) shallow, about 0.015 eV from the valence-band top by a hydrogen-like model.", "At a charge of −1, it has 4 As at 2.61 Å and 4 Zn at 2.83 Å, where Zn had 4 As at 2.56 Å and 4 Zn at 2.89 Å.", "In DD-RSH-CAM some of the charge is in a band at a charge of 0, so that state is left out.", "These further numbers aren't settled. A state at a charge of 0 isn't counted, since some of the charge is in a band. If it is counted, then by DD-RSH-CAM's own states, at 0 and −1, (0/−1) lies 0.26 eV above the valence-band top. The energy of so spread a hole depends on the cell. At its one k-point, the perfect crystal's highest filled level lies 0.09 eV below the valence-band top, and the hole gains up to 0.19 eV by exchange with itself.", "A shallow level's depth isn't the hybrid's own, since the model takes its mass and permittivity from the study in r²SCAN. In our tests on nine oxides of Zn, Cd or main-group metals, DD-RSH-CAM's gap was always wider than the measured one, by 0.7 eV on average. So this gap may be too wide, and levels may lie nearer one edge or both than is given.", "The remaining notes are on the crystal's structure and ground state.", "At its size, the gap in r²SCAN is typically 20 to 40% too narrow, by our tests, and can be under half the real one."]}, "run_times": {"this_property": ["Our DFT code, r²SCAN DFPT permittivity and Born charges with their ground state (8 atoms, 144 k-points, 1,152-point k-mesh for the density and further k-points of its own for the field's response): 2.0 min on 4 vCPUs (Intel Xeon 6975P-C).", "Our DFT code, RPA@r²SCAN dielectric matrix at one q-point with its ground state (8 atoms, 4 k-points, 636 empty bands, 150 eV screening cutoff): 12 s on 16 vCPUs (AMD EPYC).", "Our DFT code, DD-RSH-CAM single point (8 atoms, 147 k-points): 44 s on 16 vCPUs (AMD EPYC).", "Our DFT code, DD-RSH-CAM's screened stand-in single point with band energies (8 atoms, 147 k-points, bands at 3 k-points): 1.8 min on 16 vCPUs (AMD EPYC).", "Our DFT code, r²SCAN single point (8 atoms, 64 k-points): 7 s on 4 vCPUs (AMD EPYC).", "Our DFT code, HSE06 single point with band energies (8 atoms, 147 k-points, bands at 3 k-points): 74 s on 16 vCPUs (AMD EPYC).", "Our DFT code, r²SCAN single point with band energies (8 atoms, 128 k-points, bands at 4 k-points): 8 s on 4 vCPUs (AMD EPYC).", "Our DFT code, r²SCAN DFPT Γ-point phonons, permittivity and Born charges with their ground state (8 atoms, 144 k-points, 1,152-point k-mesh for the density and further k-points of its own for the field's response): 57 s on 16 vCPUs (AMD EPYC).", "pydefect, finite-size charge corrections, 7 runs: 2 to 3 s each on 4 vCPUs (AMD EPYC), summing to 16 s.", "Its runs, timed or not, include those on the perfect crystal, and the semilocal search for the defect's structures."]}}